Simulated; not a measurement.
{"reaction": "Nb(OH)5 → Nb(OH)4 + OH", "what": "Loss of OH from pentahydroxoniobium as a radical, in the gas", "ligands": {"OH": "hydroxo"}, "about": "Each species is calculated as one uncharged molecule in vacuum, in its lowest form found, whatever its form in a real solid, liquid or vapour. Molecules are chosen to fill series, and some have never been made.", "series": ["Loss of OH from M(OH)5 as a radical, in the gas", "Loss of X from NbX5 as a radical, in the gas", "Loss of OH from Nb(OH)Z4 as a radical, in the gas"], "method": {"program": "The DFT code, in Gaussian basis sets, with all electrons and scalar relativity (X2C).", "structures": "Shapes, conformers and spins were searched with the learned potential OrbMol-v2. The lowest few of each spin were then relaxed in PBE0-D3(BJ), which also gave the harmonic vibrations. That used x2c-TZVPPall on C and H, and the energies' basis on other atoms.", "energies": "Single points on those structures, each with a search for lower electronic states, in x2c-TZVPPall (quadruple zeta from K on) with added diffuse functions, and with no counterpoise correction. Open shells are unrestricted, and so is a singlet where that lowers it. Each species has the spin that is lowest in ωB97M-V, which is the main method. ωB97M(2) is a double hybrid. Its second-order term can fail badly for a partly filled d shell, above all in the first row.", "CCSD(T)": "On restricted Hartree–Fock orbitals, in x2c-TZVPPall, plus MP2's change on going to x2c-QZVPPall with added diffuse functions. Hf to Hg instead have cc-pwCVTZ-PP and cc-pwCVQZ-PP, with core potentials. The valence is correlated, with any shells just under it, and the rest is frozen. It isn't extrapolated to a complete basis.", "thermal_terms": "An ideal gas at 1 bar, of rigid rotors with PBE0-D3(BJ)'s unscaled harmonic vibrations. The entropy of modes under about 100 cm⁻¹ is damped by Grimme's formula. Only one conformer counts, so entropies and free energies of floppy molecules are rough. All the methods share these terms, and the spin–orbit shift.", "charges_and_bond_orders": "Intrinsic charges and spin populations come from the DFT code's own form of intrinsic atomic orbitals, and bond orders are Wiberg–Mayer indices in similar orbitals.", "spin_orbit_coupling": "Its shift is that of self-consistent two-component PBE0, in a triple-zeta basis with spin–orbit core potentials on heavy atoms. A light degenerate radical has its first-order lowering instead, and a free F, Cl or Br atom has its hydride's shift plus that lowering (an atom's from the DFT code's built-in PBE atom)."}, "check_against_measurements": "This reaction counts as unchecked, as the check had too few cases like it. On 30 measured transition metals' bond enthalpies (nearly all to F, Cl or methyl, and none of them to Zr or Hf), ωB97M-V is off by a mean of 18 kJ/mol (4.8%), and passes the marks that were set beforehand.", "check_of_the_search": "Of 139 random reactions that were searched again, with 2.5 times the effort and other random starts, 0 of 263 species and 2 of 32 saddles came out over 4 kJ/mol lower. The largest fall in a barrier was 41 kJ/mol (13%). The reaction enthalpies moved by a mean of 0.1 kJ/mol (0.04%). That leaves out 1 whose repeat hadn't ended.", "products_less_reactants": {"enthalpy_at_298_K_kJ_per_mol": {"ωB97M-V": 401.2, "PBE0-D3(BJ)": 396.1, "r²SCAN-D4": 416.8, "ωB97M(2)": 414.2, "CCSD(T)": 411.4}, "agreement": "The 5 values agree on its sign. They span 21 kJ/mol, or 5% of ωB97M-V's.", "its_parts_kJ_per_mol": {"ωB97M-V electronic energy": 412.6, "spin–orbit shift": -1.0, "PBE0-D3(BJ) zero-point energy": -15.9, "heating to 298 K": 5.5}, "PBE0-D3(BJ)_entropy_at_298_K_J_per_mol_K": 157, "ωB97M-V_Gibbs_energy_at_1_bar_kJ_per_mol": {"298 K": 355, "500 K": 322, "700 K": 289}, "D3(BJ)_dispersion's_part_of_PBE0's_value_kJ_per_mol": 5.5}, "the_broken_bond_in_PBE0-D3(BJ)": {"ligand": "OH", "distances_Å": {"Nb–O": 1.946}, "bond_order": 0.85, "relaxed_force_constant_N_per_m": 273, "ligand's_intrinsic_charge_e": -0.43, "ligand's_Bader_charge_e": -0.61, "electronic_energy_to_part_the_unrelaxed_fragments_kJ_per_mol": 470, "their_relaxation_afterwards_kJ_per_mol": {"the rest": -62, "the ligand": 0}}, "ceilings_on_the_rate": {"method": "A rough ceiling, as no path was searched: the equilibrium constant, times the rate at which the two products would rejoin if every collision of hard spheres 5 Å across did so, and at most kT/h. A barrier to rejoining, a change of spin or the need to line up makes the real rate lower, perhaps by powers of ten. It's the forward rate alone, in the high-pressure limit, so a small molecule at a reactor's pressure can be far slower, and a surface far faster. The rates aren't checked against measurements, and an error of 10 kJ/mol changes one 8-fold at 300 °C. The methods share their entropies, whose error can be tenfold too, and isn't in the spread.", "200 °C": {"log10_of_the_rate_per_s": {"ωB97M-V": -26.0, "PBE0-D3(BJ)": -25.5, "r²SCAN-D4": -27.7, "ωB97M(2)": -27.5, "CCSD(T)": -27.1}, "spread_across_methods_in_powers_of_ten": 2.3, "in_ωB97M-V": {"set_by": "the products' parting", "ΔH_kJ_per_mol": 401, "log10_of_the_prefactor_of_exp(−ΔH/RT)_per_s": 18.3}}, "300 °C": {"log10_of_the_rate_per_s": {"ωB97M-V": -18.3, "PBE0-D3(BJ)": -17.8, "r²SCAN-D4": -19.7, "ωB97M(2)": -19.5, "CCSD(T)": -19.2}, "spread_across_methods_in_powers_of_ten": 1.9, "in_ωB97M-V": {"set_by": "the products' parting", "ΔH_kJ_per_mol": 401, "log10_of_the_prefactor_of_exp(−ΔH/RT)_per_s": 18.2}}, "400 °C": {"log10_of_the_rate_per_s": {"ωB97M-V": -12.9, "PBE0-D3(BJ)": -12.5, "r²SCAN-D4": -14.1, "ωB97M(2)": -13.9, "CCSD(T)": -13.7}, "spread_across_methods_in_powers_of_ten": 1.6, "in_ωB97M-V": {"set_by": "the products' parting", "ΔH_kJ_per_mol": 400, "log10_of_the_prefactor_of_exp(−ΔH/RT)_per_s": 18.1}}}, "species": [{"species": "Nb(OH)5", "name": "pentahydroxoniobium", "formula": "H5NbO5", "spin": "singlet", "starts_relaxed": {"by the learned potential": 40, "by DFT, until clearly higher": 3}, "in_PBE0-D3(BJ)": {"bonds_to_the_centre": [{"ligand": "OH", "count": 1, "distances_Å": {"Nb–O": 1.885}, "bond_order": 1.0, "relaxed_force_constant_N_per_m": 358, "ligand's_intrinsic_charge_e": -0.34}, {"ligand": "OH", "count": 1, "distances_Å": {"Nb–O": 1.919}, "bond_order": 0.93, "relaxed_force_constant_N_per_m": 306, "ligand's_intrinsic_charge_e": -0.38}, {"ligand": "OH", "count": 2, "distances_Å": {"Nb–O": 1.898}, "bond_order": 0.95, "relaxed_force_constant_N_per_m": 301, "ligand's_intrinsic_charge_e": -0.37}, {"ligand": "OH", "count": 1, "distances_Å": {"Nb–O": 1.946}, "bond_order": 0.85, "relaxed_force_constant_N_per_m": 273, "ligand's_intrinsic_charge_e": -0.43}], "angles_degrees": {"O–Nb–O": [80, 88, 91, 93, 94, 95, 115, 121, 124, 168]}, "centre's_charge_e": {"intrinsic": 1.9, "Bader": 2.92}, "dipole_moment_D": 1.4, "highest_filled_level_eV": -8.68, "orbital_gap_eV": 7.06, "zero_point_energy_kJ_per_mol": 175.0, "entropy_at_298_K_J_per_mol_K": 400, "strongest_harmonic_infrared_bands_[cm⁻¹,km/mol]": [[619, 252], [688, 295], [710, 328], [3912, 317], [3983, 218]], "atoms_Å": "Nb 0.000 0.000 0.000; O 1.804 -0.006 -0.549; H 2.604 -0.423 -0.856; O -1.801 -0.399 0.527; H -2.121 -1.271 0.756; O 0.257 1.232 1.420; H -0.445 1.395 2.053; O 0.162 -1.916 0.299; H 1.032 -2.292 0.158; O -0.617 0.764 -1.630; H -1.559 0.777 -1.810"}}, {"species": "Nb(OH)4", "name": "tetrahydroxoniobium", "formula": "H4NbO4", "spin": "doublet", "⟨S²⟩_in_ωB97M-V": 0.752, "starts_relaxed": {"by the learned potential": 32, "by DFT, until clearly higher": 4}, "in_PBE0-D3(BJ)": {"bonds_to_the_centre": [{"ligand": "OH", "count": 4, "distances_Å": {"Nb–O": 1.908}, "bond_order": 0.96, "relaxed_force_constant_N_per_m": 348, "ligand's_intrinsic_charge_e": -0.4}], "angles_degrees": {"O–Nb–O": [98, 102, 132]}, "centre's_charge_e": {"intrinsic": 1.58, "Bader": 2.45}, "centre's_intrinsic_spin_population": 0.97, "dipole_moment_D": 0.01, "highest_filled_level_eV": -4.93, "orbital_gap_eV": 3.89, "zero_point_energy_kJ_per_mol": 136.6, "entropy_at_298_K_J_per_mol_K": 373, "strongest_harmonic_infrared_bands_[cm⁻¹,km/mol]": [[284, 195], [545, 434], [559, 334], [688, 236], [3932, 580]], "atoms_Å": "Nb 0.000 0.000 0.000; O 0.478 0.512 -1.774; H 1.311 0.415 -2.233; O 0.664 1.472 1.016; H 0.265 2.325 1.182; O 0.629 -1.403 1.129; H 0.986 -2.259 0.894; O -1.777 -0.581 -0.379; H -2.575 -0.483 0.139"}}, {"species": "OH", "name": "hydroxyl radical", "formula": "HO", "smiles": "[OH]", "spin": "doublet", "⟨S²⟩_in_ωB97M-V": 0.753}], "run_times": ["search over shapes, conformers and spins, with the learned potential OrbMol-v2, 3 runs (2 to 11 atoms): 14 to 106 s each on 4 vCPUs (AMD EPYC, Intel Xeon).", "PBE0-D3(BJ) relaxations and vibrations, in the DFT code, 3 runs (2 to 11 atoms): 5 to 1,181 s each on 4 vCPUs (AMD EPYC).", "single points in four functionals, with PBE0's charges and bond orders, in the DFT code, 3 runs (2 to 11 atoms): 8 to 182 s each on 4 vCPUs (AMD EPYC).", "PBE0 single points without and with spin–orbit coupling, in the DFT code, 3 runs (2 to 11 atoms): 4 to 79 s each on 4 vCPUs (AMD EPYC).", "CCSD(T) in a triple-zeta basis, and MP2 in a quadruple-zeta one, in the DFT code, 2 runs (9 to 11 atoms): 74 to 225 s each on 16 vCPUs (AMD EPYC).", "CCSD(T) in a triple-zeta basis, and MP2 in a quadruple-zeta one, in the DFT code (2 atoms): 3 s on 4 vCPUs (AMD EPYC).", "PBE0-D3(BJ) single points of the two unrelaxed fragments, in the DFT code (9 atoms): 14 s on 4 vCPUs (AMD EPYC)."]}